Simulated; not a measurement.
{"material": "amorphous Ti₆₅Hf₂₃Nb₁₂ oxide", "family": "optical oxide films and glasses", "design": {"base": "Ti", "second": "Nb", "second_percent": 12, "third": "Hf", "third_percent": 23, "fourth": null, "fourth_percent": 0}, "nominal_atomic_percent": {"Hf": 7.52, "Nb": 3.92, "O": 67.32, "Ti": 21.24}, "method": "One cell of this glass, which learned potentials quenched from the melt and DFT then relaxed. One cell's values scatter about the glass's. Springs kept the hot anions from pairing. So fast a quench leaves more disorder than a real glass has, and the composition may really crystallise or unmix. VASP then calculated the cells in r²SCAN+rVV10 at one k-point, without spin. A cell counts as relaxed if no force is over 0.15 eV/Å. A learned potential proposes how the ions follow a strain or a field, and directions in which it slides are pinned. That can leave one cell's modulus a fifth too high. The moduli are Voigt's averages, an upper bound. Neighbours are counted within 1.32 times the cation's usual distance to its three nearest anions, and their means are over the cations. The mean bond length averages each kind of bond's median. The formation energy is from the elements' crystals and molecules, whose runs had their own cutoff and k-meshes, with no correction. The electrons' responses are plain r²SCAN's. The spectrum is of independent electrons on a finer mesh, with the empty bands raised by HSE06's shift. Tauc's line is fitted where α is 30,000 to 200,000 per cm, and no gap is given where it ends well below the cells' lowest transitions. The index is at 633 nm, from ε∞ in a finite field, with that spectrum's dispersion.", "check_against_measurements": {"summary": "Against measurements on dense films and bulk glasses of oxides and oxynitrides, this method's mean error, and its root-mean-square error in a change, were: density 1% low and 5% (45 cases); Young's modulus 18% low and 21% (29 cases); index 1% high and 3% (34 cases); dielectric constant κ 3% low and 37% (76 cases); Tauc gap 13% low and 23% (31 cases, and 1 with no value). Over amorphous materials of all sorts, they were 1% high and 2% for 50 bond lengths, and 1% high and 13% for 53 coordination numbers. No formation energy or thermal conductivity was compared.", "properties": {"density": {"bar": "met", "least_change_taken_as_resolved": "12%"}, "Young's modulus": {"bar": "missed, with an error in a change of 21% (23% among films), against a bar of 11% and 64% for predicting no change", "least_change_taken_as_resolved": "26%"}, "refractive index": {"bar": "missed, with an error in a change of 4.1% among films, against a bar of 3.5% and 19% for predicting no change", "least_change_taken_as_resolved": "7%"}, "dielectric constant κ": {"bar": "missed, with an error in a change of 37% (45% among films), against a bar of 15% and 90% for predicting no change", "least_change_taken_as_resolved": "57%"}, "Tauc gap": {"bar": "missed, with an error in a change of 23%, against a bar of 9% and 39% for predicting no change", "least_change_taken_as_resolved": "26%"}, "mean bond length": {"bar": "missed, with an error in a change of 2.7% among films, against a bar of 2% and 22% for predicting no change", "least_change_taken_as_resolved": "4%"}, "mean coordination number": {"bar": "missed, with an error in a change of 13% (15% among films), against a bar of 10% and 69% for predicting no change", "least_change_taken_as_resolved": "17%"}}}, "atoms_in_the_cell": {"Hf": 7, "Nb": 4, "O": 66, "Ti": 21}, "density_g_per_cm3": 5.508, "youngs_modulus_gpa": 116.613, "mean_coordination": 5.906, "mean_bond_length_angstrom": 1.992, "formation_energy_ev_per_atom": -3.322, "static_dielectric_constant": 33.061, "refractive_index": 2.378, "tauc_gap_ev": 4.027, "bulk_modulus_gpa": 109.847, "shear_modulus_gpa": 44.069, "electronic_dielectric_constant": 5.339, "hse06_gap_between_levels_at_gamma_ev": 4.052, "failures": [], "structure_from_the_learned_potential": {"cubic_cell_side_angstrom": 10.358, "positions_angstrom": {"Hf": [[2.908, 2.541, 9.886], [8.189, 8.152, 9.628], [7.999, 3.213, 5.463], [10.208, 8.243, 6.177], [7.145, 6.222, 6.947], [9.209, 0.036, 3.737], [5.107, 3.242, 7.555]], "Nb": [[0.003, 2.144, 0.993], [1.698, 9.42, 3.015], [8.108, 4.919, 1.098], [1.771, 2.96, 6.997]], "O": [[9.577, 1.728, 9.595], [1.615, 1.615, 8.23], [8.815, 1.148, 1.723], [5.255, 5.176, 6.677], [3.833, 6.844, 8.618], [1.091, 6.258, 9.989], [6.062, 2.623, 5.78], [3.591, 2.594, 6.194], [9.06, 6.724, 0.524], [1.637, 4.327, 4.661], [3.274, 8.544, 6.537], [6.718, 2.052, 8.526], [10.088, 9.781, 7.66], [5.39, 6.729, 3.322], [7.404, 3.823, 2.616], [0.707, 6.16, 2.24], [5.738, 1.467, 3.116], [4.43, 0.1, 5.144], [6.613, 6.913, 8.81], [6.315, 0.914, 0.727], [4.102, 2.25, 1.223], [0.697, 9.509, 4.712], [9.0, 4.697, 9.489], [8.109, 6.411, 2.753], [8.782, 2.014, 6.986], [7.596, 3.153, 0.325], [1.497, 1.087, 0.348], [2.097, 8.334, 1.34], [8.773, 9.735, 5.64], [0.547, 1.174, 2.941], [5.088, 8.973, 2.496], [8.194, 1.716, 4.11], [10.038, 9.01, 10.135], [3.058, 0.178, 2.568], [0.306, 6.824, 4.659], [3.144, 2.274, 3.743], [7.602, 9.929, 8.858], [9.459, 4.262, 4.566], [1.063, 3.548, 10.087], [1.738, 3.378, 2.16], [4.384, 1.641, 8.775], [3.303, 4.432, 0.491], [5.849, 7.618, 6.044], [7.674, 9.195, 3.328], [2.666, 7.95, 3.733], [7.126, 5.212, 5.008], [10.218, 8.94, 2.374], [0.465, 4.321, 7.432], [8.52, 7.144, 5.698], [4.833, 4.053, 3.779], [3.09, 3.821, 8.207], [7.736, 4.254, 7.349], [4.31, 7.313, 0.56], [6.426, 5.688, 0.838], [4.28, 10.082, 0.156], [6.498, 0.064, 6.632], [4.998, 9.29, 8.379], [3.084, 5.639, 2.547], [5.466, 4.36, 9.193], [9.087, 6.999, 8.04], [2.1, 9.261, 8.989], [1.18, 6.947, 7.241], [9.848, 3.915, 1.566], [0.957, 1.947, 5.577], [7.02, 8.435, 0.803], [3.335, 6.063, 5.274]], "Ti": [[8.202, 0.267, 7.154], [5.102, 9.212, 6.42], [3.69, 8.616, 9.555], [1.838, 5.984, 4.019], [6.817, 7.946, 2.492], [4.796, 0.342, 1.864], [3.657, 3.618, 2.345], [5.173, 5.496, 4.771], [3.915, 7.403, 2.35], [5.265, 5.984, 9.744], [5.822, 0.506, 9.33], [1.379, 2.599, 3.947], [0.31, 7.635, 1.089], [8.919, 5.942, 4.301], [3.011, 6.894, 6.956], [1.517, 4.906, 0.941], [7.256, 2.106, 2.079], [0.669, 10.311, 9.142], [4.686, 1.793, 4.79], [8.296, 3.001, 8.823], [0.007, 5.692, 8.573]]}}, "structure_relaxed_by_dft": {"cubic_cell_side_angstrom": 10.355, "positions_angstrom": {"Hf": [[2.881, 2.565, 9.841], [8.192, 8.172, 9.621], [7.995, 3.213, 5.448], [10.201, 8.197, 6.216], [7.141, 6.225, 6.934], [9.181, 0.026, 3.758], [5.128, 3.264, 7.543]], "Nb": [[0.005, 2.163, 1.003], [1.671, 9.408, 3.061], [8.119, 4.931, 1.083], [1.77, 3.009, 6.947]], "O": [[9.575, 1.729, 9.595], [1.61, 1.662, 8.221], [8.8, 1.176, 1.732], [5.251, 5.202, 6.663], [3.861, 6.827, 8.613], [1.098, 6.27, 10.016], [6.063, 2.627, 5.765], [3.616, 2.594, 6.197], [9.068, 6.745, 0.521], [1.666, 4.293, 4.811], [3.293, 8.492, 6.564], [6.724, 2.051, 8.493], [10.084, 9.774, 7.669], [5.388, 6.69, 3.283], [7.411, 3.813, 2.595], [0.697, 6.165, 2.292], [5.705, 1.466, 3.097], [4.411, 0.087, 5.134], [6.643, 6.905, 8.805], [6.292, 0.926, 0.708], [4.028, 2.202, 1.203], [0.701, 9.474, 4.747], [8.981, 4.728, 9.477], [8.121, 6.409, 2.739], [8.794, 2.03, 6.973], [7.596, 3.156, 0.301], [1.491, 1.113, 0.369], [2.093, 8.302, 1.38], [8.777, 9.692, 5.654], [0.535, 1.178, 2.959], [5.07, 8.945, 2.496], [8.179, 1.693, 4.143], [10.054, 9.017, 10.14], [3.056, 0.14, 2.6], [0.327, 6.794, 4.699], [3.13, 2.272, 3.744], [7.602, 9.939, 8.84], [9.48, 4.237, 4.544], [1.05, 3.563, 10.107], [1.711, 3.407, 2.208], [4.385, 1.663, 8.766], [3.289, 4.411, 0.501], [5.883, 7.63, 6.014], [7.647, 9.191, 3.334], [2.657, 7.909, 3.741], [7.136, 5.196, 4.99], [10.204, 8.956, 2.389], [0.428, 4.315, 7.453], [8.532, 7.108, 5.688], [4.833, 4.031, 3.746], [3.076, 3.861, 8.168], [7.683, 4.248, 7.345], [4.307, 7.333, 0.542], [6.427, 5.695, 0.851], [4.289, 10.041, 0.149], [6.497, 0.077, 6.619], [5.017, 9.303, 8.346], [3.064, 5.619, 2.538], [5.442, 4.354, 9.209], [9.117, 7.04, 8.028], [2.112, 9.321, 8.994], [1.213, 6.911, 7.269], [9.849, 3.958, 1.566], [1.003, 1.877, 5.586], [7.01, 8.44, 0.795], [3.369, 6.047, 5.238]], "Ti": [[8.208, 0.277, 7.139], [5.109, 9.215, 6.385], [3.697, 8.613, 9.497], [1.836, 5.95, 4.031], [6.799, 7.933, 2.482], [4.762, 0.333, 1.853], [3.646, 3.592, 2.325], [5.185, 5.482, 4.731], [3.883, 7.404, 2.331], [5.28, 5.989, 9.752], [5.809, 0.521, 9.303], [1.366, 2.6, 3.976], [0.302, 7.668, 1.083], [8.937, 5.926, 4.281], [3.05, 6.831, 6.952], [1.506, 4.931, 0.981], [7.226, 2.103, 2.038], [0.667, 0.01, 9.118], [4.679, 1.796, 4.79], [8.289, 3.015, 8.809], [0.026, 5.713, 8.58]]}}, "run_times": ["melt and quench on the learned potential PET-MAD-S 1.6 (with VASP's single points, to correct its pressure), 6 runs (98 to 101 atoms): 3,527 to 4,049 s each on 4 vCPUs (Intel Xeon).", "r²SCAN+rVV10 relaxation in VASP, 6 runs (98 to 101 atoms): 466 to 4,098 s each on 16 vCPUs (AMD EPYC, Intel Xeon).", "r²SCAN response to a field in VASP, 4 runs (98 to 101 atoms): 1,059 to 1,746 s each on 16 vCPUs (AMD EPYC, Intel Xeon).", "r²SCAN+rVV10 force constants in VASP, 4 runs (98 to 101 atoms): 659 to 1,188 s each on 16 vCPUs (AMD EPYC, Intel Xeon).", "r²SCAN+rVV10 elastic constants in VASP, 6 runs (98 to 101 atoms): 1,064 to 2,760 s each on 16 vCPUs (AMD EPYC, Intel Xeon).", "HSE06 levels in VASP, 4 runs (98 to 101 atoms): 210 to 270 s each on 16 vCPUs (AMD EPYC, Intel Xeon).", "r²SCAN optical spectrum in VASP, 4 runs (98 to 101 atoms): 622 to 1,339 s each on 16 vCPUs (AMD EPYC, Intel Xeon)."]}